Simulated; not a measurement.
{"series": "Ions by the loss of H from TiH₃₋ₙClₙ, in the gas", "what_changes": "the number of H ligands that Cl replaces, n", "about": "These values are gathered from the members' own records, and the series may have further members that aren't given here. A pair of members is compared in the methods that have both. The methods disagree on it if two put it in opposite orders, each by more than any stated margin, and it's otherwise too close to tell if one is within that margin. Signs are counted likewise. A percentage is null where the mean size is within the margin. Agreement between methods doesn't show that they're right.", "quantities": [{"quantity": "the threshold at 0 K of dissociative attachment, with the electron on what is lost, in eV", "methods_and_checks": ["A threshold is the least energy that an electron has to bring for the parts at rest, with no barrier or resonance calculated, and a negative one means that the step gives out energy. Single points in PySCF, in a triple-zeta basis with diffuse functions (quadruple zeta for CCSD(T)), on ωB97X-D3(BJ) structures, with a shared spin–orbit shift and, unless the value is vertical, zero-point energy. A member may never have been made. Each ion has the lowest form that any start reached. Other isomers weren't searched for, and may lie lower. Thresholds of attachment aren't checked against measurements."], "members": [{"member": "e⁻ + TiH3 → TiH2 + H⁻", "PBE0-D3(BJ)": 1.83, "r²SCAN-D4": 1.85, "B2GP-PLYP-D3(BJ)": 1.95, "CCSD(T)": 1.93}, {"member": "e⁻ + TiH2Cl → TiHCl + H⁻", "ωB97M-V": 1.73, "PBE0-D3(BJ)": 1.82, "r²SCAN-D4": 1.86, "B2GP-PLYP-D3(BJ)": 1.93, "CCSD(T)": 1.9}, {"member": "e⁻ + TiHCl2 → TiCl2 + H⁻", "ωB97M-V": 1.65, "PBE0-D3(BJ)": 1.75, "r²SCAN-D4": 1.82, "B2GP-PLYP-D3(BJ)": 1.83, "CCSD(T)": 1.79}]}, {"quantity": "the threshold at 0 K of dissociative ionisation, in eV", "methods_and_checks": ["A threshold is the least energy that an electron has to bring for the parts at rest, with no barrier or resonance calculated, and a negative one means that the step gives out energy. Single points in PySCF, in a triple-zeta basis with diffuse functions (quadruple zeta for CCSD(T)), on ωB97X-D3(BJ) structures, with a shared spin–orbit shift and, unless the value is vertical, zero-point energy. A member may never have been made. Each ion has the lowest form that any start reached. Other isomers weren't searched for, and may lie lower. The check that follows covers only the members that are marked as within it. On 16 measured thresholds of dissociative ionisation (of halomethanes, three hydrides and three carbonyls), ωB97M-V is off by a mean of 0.25 eV (2.1%), which passes the limit of 3% that was set beforehand, as do its trends."], "members": [{"member": "e⁻ + TiH3 → TiH2⁺ (rearranged) + H + 2 e⁻", "note": "TiH2⁺ has 1 new H–H contact at a bonding distance (0.77 Å). So this value isn't comparable with an intact ion's.", "ωB97M-V": 9.43, "PBE0-D3(BJ)": 9.26, "r²SCAN-D4": 9.43, "B2GP-PLYP-D3(BJ)": 9.28, "CCSD(T)": 9.76}, {"member": "e⁻ + TiH2Cl → TiHCl⁺ + H + 2 e⁻", "ωB97M-V": 10.31, "PBE0-D3(BJ)": 10.19, "r²SCAN-D4": 10.27, "B2GP-PLYP-D3(BJ)": 10.26, "CCSD(T)": 10.4}], "agreement": {"margin": 0.05, "all methods": {"on_each_member's_sign": {"agree": 2, "disagree": 0}, "on_each_pair's_order": {"agree": 1, "disagree": 0}}, "PBE0-D3(BJ) against ωB97M-V": {"on_each_member's_sign": {"agree": 2, "disagree": 0}, "on_each_pair's_order": {"agree": 1, "disagree": 0}, "mean_difference": -0.145, "mean_absolute_difference_as_percent_of_the_mean_size": 1.5, "mean_absolute_difference_in_changes_between_members_as_percent_of_their_mean_size": 5.7}, "r²SCAN-D4 against ωB97M-V": {"on_each_member's_sign": {"agree": 2, "disagree": 0}, "on_each_pair's_order": {"agree": 1, "disagree": 0}, "mean_difference": -0.02, "mean_absolute_difference_as_percent_of_the_mean_size": 0.2, "mean_absolute_difference_in_changes_between_members_as_percent_of_their_mean_size": 4.5}, "B2GP-PLYP-D3(BJ) against ωB97M-V": {"on_each_member's_sign": {"agree": 2, "disagree": 0}, "on_each_pair's_order": {"agree": 1, "disagree": 0}, "mean_difference": -0.1, "mean_absolute_difference_as_percent_of_the_mean_size": 1.0, "mean_absolute_difference_in_changes_between_members_as_percent_of_their_mean_size": 11.4}, "CCSD(T) against ωB97M-V": {"on_each_member's_sign": {"agree": 2, "disagree": 0}, "on_each_pair's_order": {"agree": 1, "disagree": 0}, "mean_difference": 0.21, "mean_absolute_difference_as_percent_of_the_mean_size": 2.1, "mean_absolute_difference_in_changes_between_members_as_percent_of_their_mean_size": 27.3}}}, {"quantity": "the threshold at 0 K of dissociative attachment, with the electron on what remains, in eV", "methods_and_checks": ["A threshold is the least energy that an electron has to bring for the parts at rest, with no barrier or resonance calculated, and a negative one means that the step gives out energy. Single points in PySCF, in a triple-zeta basis with diffuse functions (quadruple zeta for CCSD(T)), on ωB97X-D3(BJ) structures, with a shared spin–orbit shift and, unless the value is vertical, zero-point energy. A member may never have been made. Each ion has the lowest form that any start reached. Other isomers weren't searched for, and may lie lower. Thresholds of attachment aren't checked against measurements."], "members": [{"member": "e⁻ + TiH3 → TiH2⁻ + H", "note": "The doublet of TiH2⁻ lies too close to its quartet to be sure of its spin.", "ωB97M-V": 1.98, "PBE0-D3(BJ)": 1.75, "r²SCAN-D4": 1.85, "B2GP-PLYP-D3(BJ)": 1.96, "CCSD(T)": 2.05}, {"member": "e⁻ + TiH2Cl → TiHCl⁻ + H", "note": "The methods disagree on the spin of TiHCl⁻: the doublet is lower in ωB97M-V, by up to 0.10 eV. The relaxed TiHCl⁻ is taken as the quartet in every method.", "ωB97M-V": 1.58, "PBE0-D3(BJ)": 1.39, "r²SCAN-D4": 1.46, "B2GP-PLYP-D3(BJ)": 1.61}]}]}